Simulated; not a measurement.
{"material": "amorphous Sn₅₁Ga₃₈Zn₁₁ oxide", "family": "amorphous oxide semiconductors", "design": {"base": "Sn", "second": "Zn", "second_percent": 11, "third": "Ga", "third_percent": 38, "fourth": null, "fourth_percent": 0}, "nominal_atomic_percent": {"Ga": 14.07, "O": 62.96, "Sn": 18.89, "Zn": 4.07}, "method": "One cell of this glass, which learned potentials quenched from the melt and DFT then relaxed. One cell's values scatter about the glass's. Springs kept the hot anions from pairing. So fast a quench leaves more disorder than a real glass has, and the composition may really crystallise or unmix. VASP then calculated the cells in r²SCAN+rVV10 at one k-point, without spin. A cell counts as relaxed if no force is over 0.15 eV/Å. A learned potential proposes how the ions follow a strain or a field, and directions in which it slides are pinned. That can leave one cell's modulus a fifth too high. The moduli are Voigt's averages, an upper bound. Neighbours are counted within 1.32 times the cation's usual distance to its three nearest anions, and their means are over the cations. The mean bond length averages each kind of bond's median. The formation energy is from the elements' crystals and molecules, whose runs had their own cutoff and k-meshes, with no correction. The electrons' responses are plain r²SCAN's. The spectrum is of independent electrons on a finer mesh, with the empty bands raised by HSE06's shift. Tauc's line is fitted where α is 30,000 to 200,000 per cm, and no gap is given where it ends well below the cells' lowest transitions. The index is at 633 nm, from ε∞ in a finite field, with that spectrum's dispersion.", "check_against_measurements": {"summary": "Against measurements on dense films and bulk glasses of oxides and oxynitrides, this method's mean error, and its root-mean-square error in a change, were: density 1% low and 5% (45 cases); Young's modulus 18% low and 21% (29 cases); index 1% high and 3% (34 cases); dielectric constant κ 3% low and 37% (76 cases); Tauc gap 13% low and 23% (31 cases, and 1 with no value). Over amorphous materials of all sorts, they were 1% high and 2% for 50 bond lengths, and 1% high and 13% for 53 coordination numbers. No formation energy or thermal conductivity was compared.", "properties": {"density": {"bar": "met", "least_change_taken_as_resolved": "12%"}, "Young's modulus": {"bar": "missed, with an error in a change of 21% (23% among films), against a bar of 11% and 64% for predicting no change", "least_change_taken_as_resolved": "26%"}, "refractive index": {"bar": "missed, with an error in a change of 4.1% among films, against a bar of 3.5% and 19% for predicting no change", "least_change_taken_as_resolved": "7%"}, "dielectric constant κ": {"bar": "missed, with an error in a change of 37% (45% among films), against a bar of 15% and 90% for predicting no change", "least_change_taken_as_resolved": "57%"}, "mean bond length": {"bar": "missed, with an error in a change of 2.7% among films, against a bar of 2% and 22% for predicting no change", "least_change_taken_as_resolved": "4%"}, "mean coordination number": {"bar": "missed, with an error in a change of 13% (15% among films), against a bar of 10% and 69% for predicting no change", "least_change_taken_as_resolved": "17%"}}}, "atoms_in_the_cell": {"Ga": 14, "O": 63, "Sn": 19, "Zn": 4}, "density_g_per_cm3": 5.849, "youngs_modulus_gpa": 125.224, "mean_coordination": 5.162, "mean_bond_length_angstrom": 1.99, "formation_energy_ev_per_atom": -1.806, "bulk_modulus_gpa": 114.237, "shear_modulus_gpa": 47.53, "failures": [], "structure_from_the_learned_potential": {"cubic_cell_side_angstrom": 10.834, "positions_angstrom": {"Ga": [[10.798, 0.736, 2.315], [6.419, 0.796, 8.535], [2.634, 3.153, 2.677], [9.896, 10.636, 5.246], [5.264, 0.749, 2.317], [1.583, 1.571, 5.397], [4.278, 5.395, 1.575], [5.329, 6.315, 9.699], [7.768, 5.934, 7.663], [2.086, 6.641, 10.204], [10.807, 7.33, 5.51], [1.244, 9.407, 7.053], [8.093, 2.505, 2.826], [8.393, 5.178, 4.605]], "O": [[1.289, 5.009, 9.815], [9.67, 1.257, 6.425], [9.084, 2.874, 8.308], [9.853, 3.845, 10.662], [3.314, 5.563, 6.61], [8.163, 7.675, 7.2], [9.241, 5.925, 8.817], [0.071, 4.572, 6.784], [6.978, 8.137, 4.251], [9.335, 9.768, 2.331], [0.209, 0.818, 4.166], [0.615, 7.832, 10.151], [8.168, 10.198, 5.078], [2.639, 8.602, 5.797], [7.014, 0.874, 2.942], [9.503, 6.627, 4.433], [4.313, 0.741, 7.906], [2.543, 8.875, 8.3], [7.093, 3.01, 1.297], [3.577, 3.725, 1.155], [4.811, 3.232, 6.011], [8.893, 8.535, 10.296], [5.823, 7.891, 10.425], [1.334, 4.509, 2.088], [6.62, 1.646, 6.928], [0.483, 7.387, 7.27], [4.157, 5.093, 3.518], [9.334, 4.201, 3.349], [4.515, 2.303, 3.235], [1.178, 6.126, 4.604], [10.53, 6.961, 1.756], [6.714, 2.345, 9.643], [0.143, 9.19, 5.428], [7.429, 10.124, 7.913], [0.76, 2.425, 9.092], [4.486, 1.271, 0.705], [5.794, 10.575, 9.925], [2.24, 2.846, 6.724], [6.652, 5.294, 4.138], [1.272, 0.548, 7.117], [5.331, 7.253, 5.942], [5.974, 9.714, 1.91], [9.443, 1.822, 1.772], [5.428, 10.206, 5.234], [5.145, 8.739, 7.854], [5.483, 4.976, 0.091], [1.557, 1.839, 1.679], [3.598, 6.58, 9.039], [7.459, 2.867, 4.552], [5.662, 6.683, 2.018], [3.568, 10.677, 2.656], [3.944, 8.135, 3.305], [9.184, 0.712, 9.984], [3.973, 3.263, 9.097], [1.765, 3.186, 4.341], [10.484, 9.76, 8.135], [3.124, 0.655, 5.18], [2.478, 0.452, 9.757], [0.789, 10.217, 1.299], [3.432, 9.359, 0.201], [8.139, 4.667, 6.369], [6.096, 5.522, 8.226], [3.212, 6.758, 0.872]], "Sn": [[5.146, 3.016, 10.777], [10.81, 5.56, 3.03], [4.051, 9.921, 9.138], [9.935, 7.875, 8.672], [10.54, 4.318, 8.738], [5.395, 6.864, 3.998], [8.482, 2.417, 10.728], [2.626, 0.269, 0.909], [3.682, 7.483, 7.172], [2.645, 1.903, 8.398], [4.701, 8.282, 1.28], [7.532, 9.757, 3.205], [1.797, 4.603, 5.828], [8.195, 2.645, 6.49], [10.331, 8.671, 0.893], [6.731, 8.993, 6.337], [10.323, 0.94, 8.369], [5.473, 3.677, 4.266], [3.613, 9.728, 4.458]], "Zn": [[4.865, 1.202, 6.025], [0.879, 3.67, 0.442], [4.628, 4.339, 7.558], [7.153, 9.188, 9.724]]}}, "structure_relaxed_by_dft": {"cubic_cell_side_angstrom": 10.852, "positions_angstrom": {"Ga": [[10.829, 0.756, 2.31], [6.429, 0.801, 8.548], [2.635, 3.16, 2.681], [9.916, 10.646, 5.246], [5.27, 0.746, 2.316], [1.586, 1.569, 5.407], [4.28, 5.401, 1.579], [5.341, 6.321, 9.717], [7.779, 5.944, 7.668], [2.084, 6.662, 10.217], [10.839, 7.334, 5.52], [1.252, 9.418, 7.071], [8.104, 2.516, 2.831], [8.403, 5.179, 4.607]], "O": [[1.286, 5.021, 9.831], [9.685, 1.258, 6.427], [9.099, 2.88, 8.311], [9.864, 3.842, 10.674], [3.313, 5.576, 6.624], [8.177, 7.691, 7.202], [9.26, 5.937, 8.821], [0.079, 4.576, 6.799], [6.987, 8.148, 4.252], [9.321, 9.775, 2.315], [0.214, 0.819, 4.167], [0.599, 7.849, 10.167], [8.18, 10.204, 5.088], [2.655, 8.617, 5.812], [7.022, 0.878, 2.958], [9.521, 6.627, 4.445], [4.314, 0.742, 7.92], [2.551, 8.883, 8.327], [7.091, 3.016, 1.306], [3.575, 3.729, 1.148], [4.808, 3.248, 6.012], [8.895, 8.536, 10.318], [5.827, 7.91, 10.438], [1.334, 4.518, 2.092], [6.624, 1.661, 6.938], [0.489, 7.403, 7.291], [4.152, 5.1, 3.532], [9.345, 4.203, 3.336], [4.517, 2.31, 3.236], [1.187, 6.121, 4.618], [10.677, 7.048, 1.829], [6.729, 2.347, 9.667], [0.153, 9.198, 5.432], [7.448, 10.145, 7.923], [0.76, 2.426, 9.105], [4.482, 1.274, 0.704], [5.802, 10.596, 9.945], [2.255, 2.847, 6.739], [6.654, 5.299, 4.145], [1.274, 0.543, 7.126], [5.337, 7.266, 5.95], [5.973, 9.73, 1.92], [9.449, 1.818, 1.768], [5.439, 10.22, 5.243], [5.153, 8.759, 7.86], [5.497, 4.977, 0.09], [1.559, 1.844, 1.677], [3.605, 6.582, 9.05], [7.474, 2.875, 4.565], [5.671, 6.692, 2.024], [3.557, 10.697, 2.663], [3.962, 8.155, 3.314], [9.198, 0.713, 9.997], [3.986, 3.255, 9.112], [1.767, 3.187, 4.351], [10.493, 9.777, 8.152], [3.133, 0.651, 5.194], [2.474, 0.449, 9.774], [0.785, 10.233, 1.291], [3.446, 9.379, 0.201], [8.15, 4.668, 6.378], [6.102, 5.531, 8.231], [3.221, 6.772, 0.867]], "Sn": [[5.153, 3.017, 10.797], [10.832, 5.568, 3.034], [4.062, 9.938, 9.152], [9.941, 7.893, 8.683], [10.556, 4.323, 8.753], [5.405, 6.874, 4.006], [8.491, 2.415, 10.754], [2.627, 0.262, 0.906], [3.693, 7.493, 7.188], [2.648, 1.902, 8.417], [4.707, 8.293, 1.282], [7.534, 9.776, 3.216], [1.806, 4.601, 5.84], [8.209, 2.647, 6.498], [10.338, 8.693, 0.891], [6.748, 9.013, 6.352], [10.337, 0.943, 8.378], [5.477, 3.682, 4.267], [3.624, 9.745, 4.469]], "Zn": [[4.867, 1.216, 6.037], [0.887, 3.673, 0.438], [4.632, 4.345, 7.574], [7.165, 9.214, 9.747]]}}, "run_times": ["melt and quench on the learned potential PET-MAD-S 1.6 (with VASP's single points, to correct its pressure), 6 runs (97 to 100 atoms): 2,588 to 5,295 s each on 16 vCPUs (AMD EPYC, Intel Xeon).", "r²SCAN+rVV10 relaxation in VASP, 6 runs (97 to 100 atoms): 624 to 3,610 s each on 16 vCPUs (AMD EPYC, Intel Xeon).", "r²SCAN response to a field in VASP, 4 runs (100 atoms): 1,704 to 3,425 s each on 16 vCPUs (AMD EPYC, Intel Xeon).", "r²SCAN+rVV10 force constants in VASP, 4 runs (100 atoms): 1,356 to 1,839 s each on 16 vCPUs (AMD EPYC, Intel Xeon).", "r²SCAN+rVV10 elastic constants in VASP, 6 runs (97 to 100 atoms): 2,227 to 3,110 s each on 16 vCPUs (AMD EPYC, Intel Xeon).", "HSE06 levels in VASP, 4 runs (100 atoms): 298 to 528 s each on 16 vCPUs (AMD EPYC, Intel Xeon).", "r²SCAN optical spectrum in VASP, 4 runs (100 atoms): 1,640 to 2,666 s each on 16 vCPUs (AMD EPYC)."]}